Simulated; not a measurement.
{"formula": "CaMgSi2O6", "space_group": "C2/c", "property": "infrared spectrum", "method": {"name": "r²SCAN, from the harmonic vibrations at Γ and the Born charges", "program": "dft", "known_error": "In our tests of r²SCAN on 200 measured infrared and Raman lines of 41 crystals, half of the frequencies were within 1.6% and nine in ten within 7%, soft ones worst, but no intensity was compared with a measurement."}, "notes": ["By symmetry, the optical modes are 14Ag + 16Bg, seen in Raman spectra alone; and 13Au + 14Bu, seen in infrared spectra alone.", "The lines are at their harmonic, transverse frequencies. Stability away from Γ wasn't calculated. Only some are described one by one, mostly the strongest. Intensities are areas, averaged over directions and for a mole of the formula as it's written. A relative one has the largest as 100, and is null where symmetry forbids the line. Brackets give the direction of the field that is absorbed. Only the main shares of the kinetic energy are given. A line with no motion named may still stretch bonds.", "The remaining notes are on the crystal's structure and ground state.", "The gap in r²SCAN is typically 20 to 30% too narrow, by our tests."], "caution": "Some of these results are doubtful; see the notes after them.", "values": {"infrared_active_lines": 27, "strongest_line_cm-1": 861, "its_intensity_km_per_mol": 1066, "total_intensity_km_per_mol": 6940, "highest_polar_longitudinal_frequency_cm-1": 1136, "lines": [{"frequency_cm-1": 114, "symmetry": "Bg", "relative_intensity": null, "raman_active": true, "kinetic_energy": "Ca 76%"}, {"frequency_cm-1": 378, "symmetry": "Bu (⊥ b)", "relative_intensity": 26, "raman_active": false, "kinetic_energy": "O 60%, Mg 30%"}, {"frequency_cm-1": 448, "symmetry": "Bu (⊥ b)", "relative_intensity": 100, "raman_active": false, "kinetic_energy": "O 64%, Si 26%"}, {"frequency_cm-1": 473, "symmetry": "Au (∥ b)", "relative_intensity": 47, "raman_active": false, "kinetic_energy": "O 65%, Si 27%"}, {"frequency_cm-1": 861, "symmetry": "Bu (⊥ b)", "relative_intensity": 100, "raman_active": false, "kinetic_energy": "O 80%, Si 20%", "motion": "stretches Si–O"}, {"frequency_cm-1": 911, "symmetry": "Au (∥ b)", "relative_intensity": 33, "raman_active": false, "kinetic_energy": "O 82%, Si 18%", "motion": "stretches Si–O"}, {"frequency_cm-1": 961, "symmetry": "Au (∥ b)", "relative_intensity": 36, "raman_active": false, "kinetic_energy": "O 88%", "motion": "stretches Si–O"}, {"frequency_cm-1": 962, "symmetry": "Bu (⊥ b)", "relative_intensity": 71, "raman_active": false, "kinetic_energy": "O 67%, Si 33%", "motion": "stretches Si–O"}, {"frequency_cm-1": 1054, "symmetry": "Bu (⊥ b)", "relative_intensity": 60, "raman_active": false, "kinetic_energy": "O 56%, Si 44%", "motion": "stretches Si–O"}, {"frequency_cm-1": 1069, "symmetry": "Au (∥ b)", "relative_intensity": 39, "raman_active": false, "kinetic_energy": "O 57%, Si 43%", "motion": "stretches Si–O"}], "all_absorbing_lines_cm-1": [136, 171, 217, 234, 269, 289, 304, 307, 323, 344, 367, 378, 411, 429, 448, 473, 499, 512, 513, 628, 675, 861, 911, 961, 962, 1054, 1069], "their_relative_intensities": [13, 0, 12, 9, 0, 14, 22, 1, 16, 7, 1, 26, 8, 0, 100, 47, 12, 10, 0, 10, 3, 100, 33, 36, 71, 60, 39]}, "structure": {"cell": {"a": 9.759, "b": 8.907, "c": 5.26, "beta": 105.99}, "sites": [["Ca", "4e", 0, 0.1993, 0.25], ["Mg", "4e", 0, 0.5913, 0.25], ["Si", "8f", 0.2136, 0.0935, 0.7691], ["O", "8f", 0.1156, 0.4123, 0.1425], ["O", "8f", 0.1382, 0.2505, 0.6799], ["O", "8f", 0.1494, 0.0174, 0.0028]], "relaxed_in": "r²SCAN", "starting_structure": "a measured one from the Crystallography Open Database"}, "ground_state": {"method": "r²SCAN", "program": "dft", "energy_above_hull_meV_per_atom": 0, "magnetic_order": "none"}, "notes_on_the_results": {"notes": ["The second strongest line, at 448 cm⁻¹, is 100% as strong as the strongest, so a small error could make them change places.", "The Born charges, as means over directions and each element's atoms, are 2.43 for Ca, 2.14 for Mg, 3.17 for Si and −1.82 for O.", "The remaining notes are on the crystal's structure and ground state.", "Learned potentials relaxed some other structures of this formula and put them higher, and DFT didn't calculate them, so one may still be lower."]}, "run_times": {"this_property": ["r²SCAN DFPT Γ-point phonons, permittivity and Born charges with their ground state (20 atoms, 45 k-points): 2.4 min on 16 vCPUs (AMD EPYC)."]}}